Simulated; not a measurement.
{"property": "core-level binding energies and their shifts (XPS)", "surface": "bare Si(100), with buckled dimers (p(2×2))", "species": "pyrrole (pyrrole), adsorbed whole. 4 of its C are each bonded to 1 Si of the surface.", "structure_from": "r²SCAN+rVV10 in our DFT code relaxed it, after a search with a learned potential. It's the lowest structure found in which the adsorbate stays whole, and its reactions, which may lead lower, weren't searched for. In that functional it lies at -1.89 eV from the clean slab and the free adsorbate.", "series": ["Core levels after adsorption of aromatic rings on bare Si(100), with buckled dimers (p(2×2)), changing the ring", "Core levels after adsorption of pyrrole on Si(100), changing how the surface is ended"], "slab": "The slab was cut from the bulk crystal, with 7 atomic layers and an H-capped back. The lowest 2 layers and their H are held. Here its cell has 56 Si, 21 H, 4 C and N in all, on 1.18 nm², which makes 0.85 of the added species per nm². The p(2×2) buckling stands in for the real face's closely related c(4×2).", "definition": "A binding energy is the energy that takes one electron out of that atom's core shell, with the other electrons relaxed and the nuclei held, as in the main line of an X-ray photoelectron spectrum (XPS). It counts from the clean face's vacuum level, with the substrate's own lines held where they are on the clean face, as spectra are aligned in practice. A measured spectrum counts from the sample's Fermi level, and so lies several eV lower, so it's the distances between the lines here, the substrate's included, that compare with one. A shift is this line less the other, so that a positive one is a higher binding energy. Its initial-state part is the change in the depth of the shell's Kohn–Sham level without a hole, and its final-state part is the rest, which is negative where the hole is better screened. Satellites, multiplets and vibrations are left out.", "method": "Plane-wave PAW DFT in VASP 6.6.1, in r²SCAN, HSE06 and PBEsol, all on that one structure, with a cutoff of 450 eV, real-space projectors, Gaussian smearing of 0.05 eV, a shifted 2×2 mesh, and the Coulomb kernel cut off across the vacuum. The PAW files are Si_GW, H, C and N_GW. Each energy is the difference of two self-consistent total energies, with and without the hole (ΔSCF). The hole is spherical and has no spin, and the rest of the core is frozen. The runs have no spin. The electron leaves the slab. Our own classical correction turns the thin slab, with a hole in every cell, into a thick solid with one hole. It treats the hole as a charge in a layered dielectric (after Komsa and Pasquarello, Phys. Rev. Lett. 110, 095505, 2013), whose permittivity is the slab's own answer to a field in r²SCAN. With a hole the bands' fillings are held, with few or no empty bands, so VASP's warnings of too few bands and of their order are expected. The energy is minimised until a step gains under 3 meV, or for at most 16 steps (twice, if those still gain over 30), in PBEsol from the ground state's orbitals, and then in each other functional from the last one's. That aims at the state which grows out of the ground state, though where the hole pulls an empty level down, electrons can drift into it. HSE06 took one point of that mesh, plus r²SCAN's change from there to the whole mesh. Charges are Bader's, from critic2, and count the hole's own. They're only a rough guide to a shift, since a hole makes its atom's basin swell, and the border between two atoms of one element moves easily. So a species' gain of Bader electrons overstates what the hole draws from the slab, most of all where its atom is bonded to the surface. A bond here is a distance within about 0.4 Å of the sum of two covalent radii.", "scale": "The calculation gives only differences, so each functional is made to match one measured line of each element, which no shift depends on: C 1s at 290.84 eV in CH4 gas (as given by Wang and Chong, 2025); N 1s at 405.52 eV in NH3 gas (as given by Jana and Herbert, 2023); Si 2p3/2 at 107.1 eV in SiH4 gas (our estimate from the 107.3 eV that Ozaki et al., 2016 give for Si 2p, which we take for the doublet's centre).", "known_errors": "Our lab check was on bare and ended faces of Si, Ge, diamond and SiC, small organic molecules on Si and Ge, and bare III–V faces. r²SCAN missed 31 measured shifts between two lines of one element in one sample by 0.12 eV on average, or 25% of their mean size (HSE06 by 0.12 eV and PBEsol by 0.14 eV), and by 0.6 at most, and had the right sign in 24 of the 25 of 0.2 eV or more. It missed 6 distances between lines of unlike elements by 0.17 eV on average, or 0.06% (HSE06 by 0.16 eV and PBEsol by 0.24 eV), and by 0.3 at most. In a change of those from one species or surface to another it missed by 0.23 eV, or 25% of the changes' mean size. That met our own marks. On the molecules by which we chose the PAW files, r²SCAN's shifts differed on average from those of all-electron PySCF, whose whole core relaxes, by 0.05 eV for C (1%; 10 molecules; 0.03 eV in the final-state part alone), 0.04 eV for N (1%; 8 molecules; 0.02 eV in the final-state part alone) and 0.18 eV for Si (7%; 6 molecules; 0.11 eV in the final-state part alone). In tests on a few insulators and semiconductors, a line moved by 0.03 eV on average and 0.16 at most with the holes twice as far apart, at the same coverage (21 holes, in PBEsol); by 0.03 eV on average and 0.10 at most with a thicker slab (9 holes, in PBEsol); by 0.01 eV on average and 0.08 at most with a finer k-mesh (15 holes, in PBEsol); by 0.03 eV on average and 0.13 at most with a cutoff of 600 eV and exact projectors (9 holes, in r²SCAN). No shift of a surface species from a free molecule was checked against measurements, and such a one also has the error of the face's vacuum level. The lines are for this coverage, and include the field of the species in the other cells. In three PBEsol tests outside metals, a quarter of the coverage moved a line by 0.14 to 0.37 eV, or 14 to 27% of the species' change to the vacuum level. A line also depends on its structure: bonds 0.02 Å shorter moved one molecule's Hf 4f by 0.22 eV.", "substrate": {"about": "Its own lines are of a hole on one atom near the clean slab's middle, which is only 4 Å under its outermost atoms, moved by their initial-state shifts to the mean of that element's atoms there.", "binding_energy_eV": {"Si 2p3/2": {"r²SCAN": 104.24, "HSE06": 104.29, "PBEsol": 104.34}}, "standard_deviation_of_those_atoms'_levels_in_r²SCAN_eV": {"Si": 0.17}, "electronic_permittivity_in_the_slab's_middle_in_r²SCAN": 12.4, "change_of_the_vacuum_level_from_the_clean_face's_in_r²SCAN_eV": -0.62}, "lines": [{"line": "C 1s", "atom": "C1", "which_is": "C in pyrrole, bonded to H and 2 C, and to Si of the surface", "atoms_like_it_with_itself": 2, "bond_lengths_ang": {"H": [1.09], "C": [1.56, 1.58], "surface Si": [1.97]}, "height_over_the_clean_face's_outermost_heavy_atom_ang": 1.3, "binding_energy_eV": {"r²SCAN": 289.1, "HSE06": 289.13, "PBEsol": 289.22}, "shifts": [{"from": "free pyrrole's C bonded to H and 2 C", "eV": {"r²SCAN": -0.79, "HSE06": -0.8, "PBEsol": -0.77}, "initial-state_part_in_r²SCAN_eV": 1.85, "final-state_part_in_r²SCAN_eV": -2.64}], "in_r²SCAN": {"bader_charge_without_and_with_the_hole_e": [-0.6, -1.22], "species'_gain_of_bader_electrons_with_the_hole": 0.52, "correction_for_the_hole's_images_already_included_eV": 2.52}}, {"line": "N 1s", "atom": "N2", "which_is": "N in pyrrole, bonded to H and 2 C", "atoms_like_it_with_itself": 1, "bond_lengths_ang": {"H": [1.02], "C": [1.47, 1.47]}, "height_over_the_clean_face's_outermost_heavy_atom_ang": 2.2, "binding_energy_eV": {"r²SCAN": 403.62, "HSE06": 403.61, "PBEsol": 403.7}, "shifts": [{"from": "free pyrrole's N bonded to H and 2 C", "eV": {"r²SCAN": -2.56, "HSE06": -2.57, "PBEsol": -2.54}, "initial-state_part_in_r²SCAN_eV": -0.29, "final-state_part_in_r²SCAN_eV": -2.27}], "in_r²SCAN": {"bader_charge_without_and_with_the_hole_e": [-1.08, -1.14], "species'_gain_of_bader_electrons_with_the_hole": 0.5, "correction_for_the_hole's_images_already_included_eV": 2.66}}, {"line": "C 1s", "atom": "C3", "which_is": "C in pyrrole, bonded to H, N and C, and to Si of the surface", "atoms_like_it_with_itself": 2, "bond_lengths_ang": {"H": [1.09], "N": [1.47], "C": [1.56], "surface Si": [2.0]}, "height_over_the_clean_face's_outermost_heavy_atom_ang": 1.5, "binding_energy_eV": {"r²SCAN": 289.83, "HSE06": 289.85, "PBEsol": 289.91}, "shifts": [{"from": "free pyrrole's C bonded to H, N and C", "eV": {"r²SCAN": -0.93, "HSE06": -0.97, "PBEsol": -0.93}, "initial-state_part_in_r²SCAN_eV": 1.48, "final-state_part_in_r²SCAN_eV": -2.41}], "in_r²SCAN": {"bader_charge_without_and_with_the_hole_e": [-0.23, -0.94], "species'_gain_of_bader_electrons_with_the_hole": 0.51, "correction_for_the_hole's_images_already_included_eV": 2.53}}, {"line": "Si 2p3/2", "atom": "Si4", "which_is": "surface Si bonded to 3 Si, and to C of the species", "atoms_like_it_with_itself": 4, "bond_lengths_ang": {"Si": [2.31, 2.34, 2.4], "species C": [1.99]}, "height_over_the_clean_face's_outermost_heavy_atom_ang": -0.4, "binding_energy_eV": {"r²SCAN": 104.16, "HSE06": 104.21, "PBEsol": 104.26}, "shifts": [{"from": "the substrate's own line", "eV": {"r²SCAN": -0.09, "HSE06": -0.08, "PBEsol": -0.08}, "initial-state_part_in_r²SCAN_eV": -0.17, "final-state_part_in_r²SCAN_eV": 0.08}], "in_r²SCAN": {"bader_charge_without_and_with_the_hole_e": [0.52, -0.83], "range_of_the_like_atoms'_initial-state_shifts_from_this_one_eV": [-0.07, 0.09], "correction_for_the_hole's_images_already_included_eV": 2.32}}], "agreement_of_the_functionals": {"shifts_whose_sign_they_agree_on": 3, "shifts_whose_sign_they_disagree_on": 0, "other_shifts_within_0.1_eV_of_zero_in_one_or_more": 1, "their_mean_span": "0.03 eV, or 3% of the shifts' mean size"}, "clean_face's_top_atoms'_binding_energies_in_r²SCAN_eV": ["Si bonded to 3 Si, 0.0 Å deep: 103.74", "Si bonded to 4 Si, 1.5 Å deep: 104.27", "Si bonded to 3 Si, 0.7 Å deep: 104.46"], "structure": {"about": "In Å, with z along the outward normal. The atoms with lines are numbered, and the rest of the species and the slab's nearest atoms follow.", "cell_ang": [[10.872, 0.0, 0.0], [0.0, 10.872, 0.0], [0.0, 0.0, 22.0]], "atoms": ["C1 0.00 0.00 0.00", "N2 0.86 1.98 0.89", "C3 1.33 0.81 0.14", "Si4 -2.09 0.71 -1.69", "C -1.12 1.12 0.00", "C -0.31 2.45 0.13", "H -0.10 -0.64 0.88", "H -1.75 1.02 0.89", "H -0.86 3.21 0.70", "H 1.57 2.69 0.98", "H 2.08 0.26 0.71", "Si -0.40 -0.91 -1.70", "Si 0.30 3.07 -1.66", "Si 2.01 1.42 -1.64", "Si -1.35 2.38 -3.11", "Si -4.04 -0.33 -2.63", "Si 1.28 -0.20 -3.11", "Si -2.72 -1.58 -4.17", "Si -0.05 1.07 -4.52"]}, "run_times": ["the ground state of a slab in VASP, in PBEsol and then r²SCAN, with its answer to a field (82 atoms): 497 s on 16 vCPUs (AMD EPYC).", "the ground state of a slab in VASP, in PBEsol and then r²SCAN and then HSE06 (82 atoms): 386 s on 16 vCPUs (AMD EPYC).", "a core hole of a slab in VASP, in PBEsol and then r²SCAN, 4 runs (82 atoms): 173 to 331 s each on 16 vCPUs (AMD EPYC).", "a core hole of a slab in VASP, in PBEsol and then r²SCAN and then HSE06, 4 runs (82 atoms): 281 to 566 s each on 16 vCPUs (AMD EPYC)."]}